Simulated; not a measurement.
{"formula": "Cs2LiCmCl6", "space_group": "Fm-3m", "property": "relaxed structure and formation energy", "method": {"name": "r²SCAN+rVV10", "program": "dft", "known_error": "On compounds of Pa to Cm in our tests, with or without rVV10, it missed over 50 measured formation enthalpies by 0.07 to 0.08 eV per atom and 147 volumes by 2.2% on average."}, "notes": ["DFT took every step of the relaxation. No distortion of lower symmetry was looked for, except any that an order of spins or orbitals brings, so the crystal may be unstable against one.", "The values with spin–orbit coupling rest on a further run, with no atom moved and the spins started along c. All the others leave it out. With Pa to Cm we haven't tested the coupling's effect on the formation energy against measurement, and it can differ much between functionals and between programs.", "The hull is built from a list of measured and predicted phases of these elements, in the same method. Most of those were relaxed by a learned potential and then loosely by DFT, which in a few left the potential's cell as it was.", "In our tests the cohesive energies of Th to Cm missed by up to 1 eV per atom.", "The density takes Cm's mass number as 247.", "Our list of phases has no other structure of this formula, so none was compared.", "Nearly all the compounds of Cm from which the hull is built are copies of like elements' compounds, so a missing competing phase is likelier than usual.", "Curium has no stable isotope, so this crystal is radioactive.", "The gap of a halide in r²SCAN+rVV10 is typically 25 to 35% too narrow, by our tests.", "With spin–orbit coupling a gap in r²SCAN+rVV10 is usually too narrow, so it needn't be nearer the real one than the gap without.", "r²SCAN+rVV10 can choose the wrong magnetic order, or give one to a crystal that really has none."], "caution": "Some of these results are doubtful; see the notes after them.", "structure": {"cell": {"a": 10.49}, "sites": [["Cs", "8c", 0.25, 0.25, 0.25], ["Li", "4a", 0, 0, 0], ["Cm", "4b", 0.5, 0.5, 0.5], ["Cl", "24e", 0.244, 0, 0]], "relaxed_in": "r²SCAN+rVV10", "before_relaxation": {"source": "a guess, made by putting other elements into another crystal's structure, with its cell estimated from like compounds, by learned potentials and a fit to DFT's volumes", "space_group": "Fm-3m", "cell": {"a": 10.564}, "sites": [["Cs", "8c", 0.25, 0.25, 0.25], ["Li", "4a", 0, 0, 0], ["Cm", "4b", 0.5, 0.5, 0.5], ["Cl", "24e", 0.2476, 0, 0]]}}, "values": {"formation_energy_eV_per_atom": -2.47, "energy_above_hull_meV_per_atom": 0, "cohesive_energy_eV_per_atom": 3.99, "band_gap_eV": 4.04, "gap_is_direct": false, "least_direct_gap_eV": 4.5, "density_g_per_cm3": 4.21, "volume_Å3_per_atom": 28.86, "magnetic_order": "ferromagnetic", "kind_of_order_is_decided_in_this_method": false, "net_moment_μB_per_formula_unit": 7.0, "formation_energy_with_spin_orbit_eV_per_atom": -2.463, "band_gap_with_spin_orbit_eV": 3.55, "dimensions_of_bonding": 3, "is_polar": false, "nearest_neighbours_Å": {"Li–Cl": 2.56, "Cm–Cl": 2.69, "Cs–Cl": 3.71}, "neighbours": {"Cs": "12 Cl at 3.71 Å [CsCl₁₂ cuboctahedron]", "Li": "6 Cl at 2.56 Å [LiCl₆ octahedron]", "Cm": "6 Cl at 2.69 Å [CmCl₆ octahedron]", "Cl": "1 Li at 2.56 Å, 1 Cm at 2.69 Å and 4 Cs at 3.71 Å"}, "lowest_mixture_of_other_formulas": [{"formula": "Cs2CmCl5", "space_group": "Pnma", "share_of_atoms": 0.8, "formation_energy_eV_per_atom": -2.54, "structure_is_by_analogy": true}, {"formula": "LiCl", "space_group": "Fm-3m", "share_of_atoms": 0.2, "formation_energy_eV_per_atom": -2.126, "structure_is_from": "the Materials Project"}], "energy_above_that_mixture_meV_per_atom": -13}, "notes_on_the_results": {"notes": ["Another state ties with parallel spins, which are shown by convention.", "Through its 6 Cl, Li shares corners with 6 Cm. Through its 6 Cl, Cm shares corners with 6 Li. That count leaves out Cs.", "The formation energy is relative to bcc Cs, bcc Li, antiferromagnetic distorted double hcp Cm and Cl₂ molecules.", "The relaxed crystal is itself among the listed phases, one built by analogy with a form of Cs₂LiSmCl₆.", "The magnetic order is undecided, since the lowest states are too close to rank with confidence. The spins lie 7.4 Å or more apart and hardly couple, so they would be paramagnetic at all but the lowest temperatures.", "The band gap runs from the top of the valence bands at a point near k = (0.25, 0.25, 0) in the majority spin to the bottom of the conduction bands at Γ in the other. At their nearest, the two edges' k-points lie 0.21 Å⁻¹ apart. The least direct gap within one spin lies at Γ. Here k is in the reciprocal axes of the conventional cell."]}, "run_times": {"relaxation_and_ground_state": ["r²SCAN+rVV10 single point, 6 runs (spin-polarised): from 17 s (10 atoms, 3×3×3 k-mesh, light settings) to 47 s (10 atoms, 3×3×3 k-mesh) on 4 vCPUs, summing to 3.3 min.", "r²SCAN+rVV10 single point, 2 runs (20 atoms, spin-polarised): 11 s (32 k-points, light settings) and 18 s (64 k-points) on 16 vCPUs (AMD EPYC).", "r²SCAN+rVV10 relaxation (10 atoms, 3×3×3 k-mesh, spin-polarised, 5 steps): 72 s on 4 vCPUs (AMD EPYC).", "r²SCAN+rVV10 single point with band energies (10 atoms, 128 k-points, bands at 21 k-points, spin-polarised): 11 s on 16 vCPUs (AMD EPYC).", "r²SCAN+rVV10 single point with band energies, 2 runs (10 atoms, bands at 9 k-points, spin-polarised): 41 s (3×3×3 k-mesh) and 42 s (128 k-points) on 4 vCPUs.", "r²SCAN+rVV10+SOC single point with band energies, 2 runs (10 atoms, 3×3×3 k-mesh): 58 s (bands at 9 k-points) and 61 s (with a search for the band edges over many further k-points) on 16 vCPUs.", "Together these used 66 vCPU-minutes."]}}